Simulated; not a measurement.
{"property": "binding of a point defect to a dislocation", "host": "Si", "host_structure": "diamond-cubic", "dislocation": "perfect 60° dislocation", "burgers_vector": "1/2⟨110⟩, 3.85 Å long", "line": "⟨110⟩", "glide_plane": "{111}", "form": "glide set, with a 5/7 ring and its core atoms paired along the line (rings as seen along the line)", "defect": "Zr in place of Si", "series": ["Substitutes for Si, and its vacancy, at the perfect 60° dislocation (glide set) in Si, by defect", "Zr in place of Si at the dislocations of Si, by dislocation", "Substitutional Zr at the perfect 60° dislocation (glide set) in diamond-cubic elements, by host"], "definition": "The defect's energy in the perfect crystal less that at its best place found at the core, each over the same cell without it, so that a positive value means attraction. The defect is defined by the atoms added and removed, and may take any shape. The main value has the Fermi level at the middle of each method's own gap, and on each side the charge that HSE06 makes stable there, among those found. The cores' own bands keep their filling.", "cell": "A periodic cell of 576 atoms, 15.4 Å long along the line, has two straight dislocations of opposite sign. Each lies 18 Å from the nearest other, and the cell was strained to cancel its mean stress, except along the line. They were begun undissociated, and the cell is too small for widely split partials. One dislocation takes the defect.", "method": "Plane-wave PAW DFT in our DFT code, at 0 K, with no vibrations or spin–orbit coupling. Every run has a cutoff of 330 eV (the middle of its fade, and below the program's default for many elements) and Gaussian smearing of 0.01 eV. r²SCAN relaxed the structures, at its own lattice. The values in HSE06 and a dielectric-dependent r²SCAN hybrid (8.5% exact exchange, which is 1/ε∞ in r²SCAN) are single points on those. Each supercell's energy follows our DFT code's search for lower electronic states, magnetic ones included. The reference is a perfect supercell of 576 atoms with the same length along the line. Forces are under 0.02 eV/Å, at the k-point (¼, ¼, ¼). Charged cells have Kumagai and Oba's correction, with r²SCAN's static permittivity (a mean of 11.7), and the two cells are aligned by the potential at the atoms farthest from the cores. A charge counts only where our own test finds its carriers bound to the defect, and not spread through the cell or along a core. A carrier that only a hybrid's own relaxation would trap is missed.", "search": "At the core the learned potential PET-MAD made 79 relaxations, from unlike sites and from random leaps. At each charge of the main search another learned potential relaxed 59 starts. DFT relaxed 14 structures: the lowest of those and some sites picked for their strain or bonding, and at other charges its own lowest and some with a bond opened. The perfect crystal was searched likewise, with 6 in DFT.", "known_errors": "This kind of calculation missed its small check against measurements. In Si, r²SCAN binds neutral O 44% and neutral B 90% more strongly than measured, and neutral Au 53% more weakly, though measurements average over sites. A weaker check of sites, mostly against images of nitride alloys, passed with 9 of 10: in eight cases in GaN, AlN and diamond (four from one experiment) r²SCAN puts the solute on the observed side of the core, as its size alone would, and in GaN it picks the dislocation that gathers more Al, but not the one that gathers more Mg. Binding energies in other hosts, and the charge levels, are unchecked. In 15 repeats, a cell with 1.8 times the atoms changed r²SCAN's binding by 0.025 eV (3%) on average, and by up to 0.08 eV (20%) for a charged dopant in GaAs. In 5, a longer line changed it by 0.016 eV (1%) on average. In 29 random cases, two searches from different seeds, one twice as wide and neither with exchanges of atoms, gave main values within 0.05 eV in 25. For a vacancy and an interstitial in SiC they differed by 0.6 and 0.7 eV (19 and 66%). In 6 cases the energy at some charge differed by over 0.1 eV, so the other charges and the levels are less sure. On 67 bindings in 14 semiconductors, r²SCAN in VASP differed by 0.024 eV (2%) on average, and at most by 0.18 eV (43%), for Cu in InP. That leaves out five in which VASP ended in another spin state, and those in which it gave no value. In 58 tests of r²SCAN, PBEsol and RPBE on small cells, these settings gave forces within 0.5% of those at 600 eV with the default cores.", "doubts": ["Some of these results are doubtful; see the notes after them."], "charge": {"at_the_core": 0, "in_the_perfect_crystal": 0}, "binding_energy_eV": {"r²SCAN": 1.69, "HSE06": 1.69, "dielectric-dependent r²SCAN hybrid": 1.68}, "agreement": "All find attraction. They span 0.01 eV, or 1% of their mean size.", "by_charge": {"+2": {"r²SCAN at the core": "leaves holes in a band", "r²SCAN in the perfect crystal": "8 Si at 2.58–3.22 Å, 0.0 μB, and metastable, as freeing carriers to a band gains 0.40 eV"}, "+1": {"r²SCAN at the core": "9 Si at 2.58–3.17 Å, 1.0 μB", "r²SCAN in the perfect crystal": "leaves holes in a band"}, "0": {"r²SCAN at the core": "9 Si at 2.57–3.20 Å, 0.0 μB", "r²SCAN in the perfect crystal": "7 Si at 2.54–3.16 Å, 0.0 μB", "binding_eV": {"r²SCAN": 1.69, "HSE06": 1.69}}, "−2": {"r²SCAN at the core": "leaves electrons in a band", "r²SCAN in the perfect crystal": "leaves electrons in a band"}}, "charge_levels": {"about": "Transitions between the charges that count, in eV above the perfect crystal's valence edge, so with no shallow, hydrogen-like ones. HSE06 has only the charges that r²SCAN makes stable in or near its gap, at the core or in the crystal. The core's are given only within the window in which the clean core stays neutral, as judged by the clean array's bands and by opening a bond to trap two carriers.", "r²SCAN": {"crystal's_gap": 0.77, "in_the_perfect_crystal": "none found", "window": [0.21, 0.34], "at_the_core": "none found", "binding_eV_with_the_Fermi_level_at_the_window's_ends": [1.7, 1.69]}, "HSE06": {"crystal's_gap": 1.15, "in_the_perfect_crystal": "none found", "window": [0.23, 0.73], "at_the_core": {"+1/0": 0.41}, "binding_eV_with_the_Fermi_level_at_the_window's_ends": [1.87, 1.69]}}, "by_place": {"about": "r²SCAN's binding at each unlike place that it relaxed, with the charge 0 there and in the perfect crystal.", "columns": ["x from the core's middle (Å)", "y", "the clean site's volume (% over the crystal's)", "nearest atoms", "binding (eV)"], "rows": [[-0.2, -0.6, 1.1, "9 Si at 2.57–3.20 Å", 1.69], [3.0, -0.8, 4.5, "6 Si at 2.52–3.12 Å", 1.53], [-1.2, 0.9, 2.6, "7 Si at 2.57–2.81 Å", 1.49], [-0.2, -3.9, 15.1, "5 Si at 2.62–3.22 Å", 1.36], [-1.0, 3.3, -9.1, "7 Si at 2.54–3.04 Å", 0.89], [-9.8, 8.6, 0.2, "4 Si at 2.61 Å", 0.0, "between the dislocations"]]}, "structures_in_r²SCAN": {"about": "Of the main states. Atoms are given in Å from the guest, with z along the line, and at the core y normal to {111}. The crystal's nearest neighbours are 2.36 Å apart. A Löwdin charge depends on its basis, and suits only a comparison of the two places.", "clean_core": {"period_ang": 7.7, "in_7.70_ang_of_line": {"rings_of_3_4_5_or_7_atoms": {"5": 5, "7": 6}, "atoms_without_their_four_usual_neighbours": {}}, "shortest_and_longest_bonds_ang": {"Si–Si": [2.28, 2.54]}, "least_and_greatest_bond_angle_deg": [91, 138]}, "at_the_core": {"ang_from_the_core's_middle": 0.6, "side": "away from the extra half-plane (stretched)", "clean_site's_Voronoi_volume_percent_over_the_crystal's": 1.1, "clean_site's_neighbours": {"Si": 4}, "electron's_potential_energy_at_the_clean_site_over_the_far_atoms'_eV": 0.14, "nearest_atoms": "9 Si at 2.57–3.20 Å", "ang_off_its_site": 1.28, "host_atoms_that_moved_over_0.3_bonds": 0, "Lowdin_charge_e": 0.45, "moment_added_to_the_cell_muB": 0.0, "atoms": ["Zr 0.00 0.00 0.00", "Si -2.29 0.15 1.15", "Si -0.41 1.23 -2.28", "Si 1.65 0.91 1.84", "Si 2.77 -0.02 -0.15", "Si -0.64 2.74 0.46", "Si 1.92 0.91 -2.14", "Si -1.61 -2.27 1.34", "Si -0.36 -3.03 -0.55", "Si 2.15 -2.35 -0.30", "Si -2.23 -0.09 -2.79", "Si -3.44 0.70 -0.91", "Si -1.65 -2.39 -2.56", "Si 1.34 3.94 0.20"]}, "in_the_perfect_crystal": {"nearest_atoms": "7 Si at 2.54–3.16 Å", "ang_off_its_site": 0.89, "host_atoms_that_moved_over_0.3_bonds": 0, "Lowdin_charge_e": 0.62, "moment_added_to_the_cell_muB": 0.0, "relaxation_volume_from_the_cell's_pressure_ang3": 6.6, "atoms": ["Zr 0.00 0.00 0.00", "Si 1.29 0.17 -2.19", "Si 1.29 0.17 2.19", "Si -2.54 0.18 0.00", "Si 0.00 2.86 0.00", "Si -2.26 -2.20 0.00", "Si 1.14 -2.21 1.96", "Si 1.14 -2.21 -1.96", "Si -1.11 -2.99 -1.92", "Si -1.11 -2.99 1.92", "Si 2.23 -2.99 0.00", "Si -0.01 0.91 -3.95", "Si -0.01 0.91 3.95", "Si -3.44 0.91 -2.00", "Si -3.44 0.91 2.00", "Si 3.47 0.91 1.97", "Si 3.47 0.91 -1.97"]}}, "notes_on_the_results": {"doubts": ["In r²SCAN the clean cell would itself take up charge at that Fermi level, so the neutral line isn't the true reference there."]}, "run_times": ["r²SCAN relaxation of the host alone in the dipole's cell, with a search for lower electronic states, in our DFT code (576 atoms): 521 s on 32 vCPUs (Intel Xeon).", "a search of a defect's sites and shapes, with the learned potential PET-MAD, 2 runs (576 atoms): 369 to 372 s each on 16 vCPUs (AMD EPYC).", "r²SCAN relaxation of the defect in the dipole's cell, with a search for lower electronic states, in our DFT code, 14 runs (576 atoms): 46 to 82 s each on one H100.", "relaxations with a learned potential, and not DFT, 8 runs (576 atoms): 4 to 16 s each on one shared H100.", "r²SCAN relaxation of the host after the guest has left, in the dipole's cell, with a search for lower electronic states, in our DFT code (576 atoms): 30 s on one H100.", "HSE06 single point of the defect in the dipole's cell, with a search for lower electronic states, in our DFT code, 2 runs (576 atoms): 63 to 70 s each on one H100.", "HSE06 single point of the host alone in the dipole's cell, with a search for lower electronic states, in our DFT code (576 atoms): 46 s on one H200.", "r²SCAN relaxation of carriers that the clean core traps, in the dipole's cell, with a search for lower electronic states, in our DFT code, 2 runs (576 atoms): 480 to 506 s each on 32 vCPUs (AMD EPYC).", "dielectric-dependent r²SCAN hybrid single point of the defect in the dipole's cell, with a search for lower electronic states, in our DFT code (576 atoms): 80 s on one H100.", "dielectric-dependent r²SCAN hybrid single point of the host alone in the dipole's cell, with a search for lower electronic states, in our DFT code (576 atoms): 60 s on one H200.", "r²SCAN relaxation of the host alone in the perfect supercell, with a search for lower electronic states, in our DFT code (576 atoms): 321 s on 32 vCPUs (AMD EPYC).", "r²SCAN relaxation of the defect in the perfect supercell, with a search for lower electronic states, in our DFT code, 6 runs (576 atoms): 43 to 61 s each on one H100.", "HSE06 single point of the defect in the perfect supercell, with a search for lower electronic states, in our DFT code, 2 runs (576 atoms): 57 s each on one H100.", "HSE06 single point of the host alone in the perfect supercell, with a search for lower electronic states, in our DFT code (576 atoms): 47 s on one H100.", "dielectric-dependent r²SCAN hybrid single point of the defect in the perfect supercell, with a search for lower electronic states, in our DFT code (576 atoms): 70 s on one H100.", "dielectric-dependent r²SCAN hybrid single point of the host alone in the perfect supercell, with a search for lower electronic states, in our DFT code (576 atoms): 56 s on one H200."]}